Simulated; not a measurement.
{"formula": "Ca4Al3Ge", "space_group": "Pmm2", "property": "electric field gradients and quadrupole couplings", "method": {"name": "r²SCAN", "program": "dft", "known_error": "In our tests on 74 crystals, 83 quadrupole couplings of various elements lay typically 10% from the measured ones, and within 25% four times in five, though small ones can be far off."}, "notes": ["The gradients are for atoms at rest. Vzz is the tensor's principal value of largest size. A coupling is the size of eQVzz/h, for the isotope's tabulated quadrupole moment Q (Stone, IAEA, INDC(NDS)-0833, 2021). A site's number counts its element's sites in the structure's order."], "caution": "Some of these results are doubtful; see the notes after them.", "values": {"sites": {"Ca1": {"Vzz_1e21_V_per_m2": -0.63, "asymmetry": 0.43, "isotope": "43Ca", "quadrupole_coupling_size_MHz": 0.626, "highest_NQR_line_MHz": 0.132}, "Ca2": {"Vzz_1e21_V_per_m2": 0.6, "asymmetry": 0.71, "isotope": "43Ca", "quadrupole_coupling_size_MHz": 0.594, "highest_NQR_line_MHz": 0.12}, "Ca3": {"Vzz_1e21_V_per_m2": 1.08, "asymmetry": 0.26, "isotope": "43Ca", "quadrupole_coupling_size_MHz": 1.07, "highest_NQR_line_MHz": 0.227}, "Ca4": {"Vzz_1e21_V_per_m2": 0.55, "asymmetry": 0.7, "isotope": "43Ca", "quadrupole_coupling_size_MHz": 0.539, "highest_NQR_line_MHz": 0.109}, "Al1": {"Vzz_1e21_V_per_m2": 1.95, "asymmetry": 0.63, "Vzz_axis": "along b", "isotope": "27Al", "quadrupole_coupling_size_MHz": 6.93, "highest_NQR_line_MHz": 1.95}, "Al2": {"Vzz_1e21_V_per_m2": -0.76, "asymmetry": 0.11, "Vzz_axis": "along c", "isotope": "27Al", "quadrupole_coupling_size_MHz": 2.68, "highest_NQR_line_MHz": 0.801}, "Al3": {"Vzz_1e21_V_per_m2": 1.93, "asymmetry": 0.86, "Vzz_axis": "along b", "isotope": "27Al", "quadrupole_coupling_size_MHz": 6.85, "highest_NQR_line_MHz": 1.85}, "Ge": {"Vzz_1e21_V_per_m2": -2.76, "asymmetry": 0.86, "isotope": "73Ge", "quadrupole_coupling_size_MHz": 13.1, "highest_NQR_line_MHz": 2.04}}}, "structure": {"cell": {"a": 4.306, "b": 4.489, "c": 11.353}, "sites": [["Ca", "1a", 0, 0, 0], ["Ca", "1b", 0, 0.5, 0.4967], ["Ca", "1c", 0.5, 0, 0.2776], ["Ca", "1d", 0.5, 0.5, 0.7889], ["Al", "1a", 0, 0, 0.7065], ["Al", "1b", 0, 0.5, 0.2019], ["Al", "1c", 0.5, 0, 0.577], ["Ge", "1d", 0.5, 0.5, 0.07]], "relaxed_in": "r²SCAN", "starting_structure": "a guess, made by putting other elements into a known structure and scaling its cell"}, "ground_state": {"method": "r²SCAN", "program": "dft", "energy_above_hull_meV_per_atom": 80, "magnetic_order": "none"}, "notes_on_the_results": {"notes": ["By Löwdin's projections, Al1's p orbital along the axis of Vzz holds 0.87 electrons, and the two across it 0.89 each on average; Al2's p orbital along the axis of Vzz holds 0.89 electrons, and the two across it 0.79 each on average; Al3's p orbital along the axis of Vzz holds 0.86 electrons, and the two across it 0.88 each on average. These counts move charge from anions to cations, so they compare only between sites with like neighbours, and to about 0.03 electron. In our tests an imbalance of under 0.2 electron followed the gradient poorly.", "At Ca1, Ca2, Ca3, Ca4 and Ge, a coarser mesh of k-points may change the gradient by up to a quarter, or by 0.04 × 10²¹ V/m² where it is small.", "Where the asymmetry is near 1, Vzz's sign and axis say little."]}, "run_times": {"this_property": ["r²SCAN single point with electric field gradients, 2 runs (8 atoms): 13 s (800 k-points) and 21 s (1,820 k-points) on 16 vCPUs (AMD EPYC).", "r²SCAN single point (8 atoms, 384 k-points): 33 s on 4 vCPUs (AMD EPYC).", "Together these used 11 vCPU-minutes."]}}